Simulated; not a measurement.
{"formula": "C12H12BBrCdN8", "space_group": "P4/n", "property": "band gap", "method": {"name": "HSE06, without phonons or spin–orbit coupling, but for the values that name the coupling", "program": "dft"}, "caution": "The crystal's structure or ground state is in some doubt; see the notes after the results.", "structure": {"origin_choice": 2, "cell": {"a": 11.219, "c": 5.869}, "sites": [["Cd", "2c", 0.25, 0.25, 0.3049], ["B", "2a", 0.25, 0.75, 0], ["C", "8g", 0.0143, 0.6436, 0.6068], ["C", "8g", 0.0312, 0.7824, 0.8582], ["C", "8g", 0.1283, 0.6389, 0.6879], ["N", "8g", 0.0455, 0.266, 0.2853], ["N", "8g", 0.1389, 0.7277, 0.8496], ["H", "8g", 0.0106, 0.8551, 0.9715], ["H", "8g", 0.0283, 0.4084, 0.5243], ["H", "8g", 0.0818, 0.7978, 0.3552], ["Br", "2c", 0.25, 0.25, 0.7854]], "relaxed_in": "r²SCAN+rVV10", "starting_structure": "a measured one from the Crystallography Open Database"}, "values": {"band_gap_eV": 5.59, "gap_type": "indirect, but nearly direct", "valence_top_at": "A", "conduction_bottom_at": "Γ", "least_direct_gap_eV": 5.61, "least_direct_gap_at": "Γ", "band_gap_with_spin_orbit_eV": 5.51}, "ground_state": {"method": "r²SCAN+rVV10", "program": "dft", "energy_above_hull_meV_per_atom": 166, "band_gap_eV": 4.69, "magnetic_order": "none"}, "notes_on_the_results": {"notes": ["The gap with spin–orbit coupling is HSE06's, less the 0.08 eV that the coupling takes from the gap in r²SCAN on this structure.", "The remaining notes are on the crystal's structure and ground state.", "Its volume ends 9% smaller and its cell's c ends 12% shorter than in the measured structure from which it began.", "The crystal's strongest bonds, judged by their lengths, formed layers before its relaxation, and now form a three-dimensional network."], "on_the_method": {"known_error": "In our tests on ten ionic halides to which it gave 4 to 6 eV, HSE06 was 1.1 to 2.6 eV narrower than the measured band gap."}}, "run_times": {"this_property": ["HSE06 single point with band energies (70 atoms, 8 k-points, bands at 2 k-points): 23 s on 32 vCPUs (AMD EPYC).", "r²SCAN single point (70 atoms, 12 k-points): 22 s on 4 vCPUs (AMD EPYC).", "r²SCAN single point (70 atoms, 72 k-points): 15 s on 16 vCPUs (AMD EPYC).", "r²SCAN single point with band energies, 2 runs (70 atoms, 12 k-points): 17 s (bands at 19 k-points) and 28 s (bands at 38 k-points) on 16 vCPUs (AMD EPYC).", "r²SCAN+SOC single point with band energies (70 atoms, 12 k-points, with a search for the band edges over many further k-points): 57 s on 16 vCPUs (AMD EPYC).", "Together these used 45 vCPU-minutes.", "Of these, the runs added for a study of the band edges with spin–orbit coupling (methods run: r²SCAN, r²SCAN+SOC) used 33 vCPU-minutes.", "A calculation may also rest on runs that weren't added for it."]}}